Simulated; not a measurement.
{"formula": "Hf2Rh3Ga", "space_group": "P-3m1", "property": "electric field gradients and quadrupole couplings", "method": {"name": "r²SCAN", "program": "dft", "known_error": "In our tests on 74 crystals, 83 quadrupole couplings of various elements lay typically 10% from the measured ones, and within 25% four times in five, though small ones can be far off."}, "notes": ["The gradients are for atoms at rest. Vzz is the tensor's principal value of largest size. A coupling is the size of eQVzz/h, for the isotope's tabulated quadrupole moment Q (Stone, IAEA, INDC(NDS)-0833, 2021). A site's number counts its element's sites in the structure's order.", "Spin–orbit coupling is left out, which can move the gradients at and beside Hf. In our tests it moved some heavy elements' by next to nothing, and Bi's in Bi₂Se₃ by over half."], "caution": "Some of these results are doubtful; see the notes after them.", "structure": {"cell": {"a": 4.49, "c": 11.041}, "sites": [["Hf", "1a", 0, 0, 0], ["Hf", "1b", 0, 0, 0.5], ["Hf", "2d", "1/3", "2/3", 0.1802], ["Rh", "2c", 0, 0, 0.2514], ["Rh", "2d", "1/3", "2/3", 0.422], ["Rh", "2d", "1/3", "2/3", 0.9165], ["Ga", "2d", "1/3", "2/3", 0.6633]], "relaxed_in": "r²SCAN", "starting_structure": "a calculated one from the Alexandria database"}, "values": {"sites": {"Hf1": {"Vzz_1e21_V_per_m2": -1.37, "asymmetry": 0.0, "isotope": "177Hf", "quadrupole_coupling_size_MHz": 112, "highest_NQR_line_MHz": 24.0}, "Hf2": {"Vzz_1e21_V_per_m2": 8.5, "asymmetry": 0.0, "isotope": "177Hf", "quadrupole_coupling_size_MHz": 692, "highest_NQR_line_MHz": 148}, "Hf3": {"Vzz_1e21_V_per_m2": -0.86, "asymmetry": 0.0, "isotope": "177Hf", "quadrupole_coupling_size_MHz": 69.8, "highest_NQR_line_MHz": 14.9}, "Rh1": {"Vzz_1e21_V_per_m2": 1.63, "asymmetry": 0.0}, "Rh2": {"Vzz_1e21_V_per_m2": 1.43, "asymmetry": 0.0}, "Rh3": {"Vzz_1e21_V_per_m2": -2.36, "asymmetry": 0.0}, "Ga": {"Vzz_1e21_V_per_m2": -0.43, "asymmetry": 0.0, "Vzz_axis": "along c (towards a neighbouring Rh)", "isotope": "69Ga", "quadrupole_coupling_size_MHz": 1.79, "highest_NQR_line_MHz": 0.893}}}, "ground_state": {"method": "r²SCAN", "program": "dft", "energy_above_hull_meV_per_atom": 66, "magnetic_order": "none"}, "notes_on_the_results": {"notes": ["At Ga, a coarser mesh of k-points changes the gradient by 8%.", "By Löwdin's projections, Ga's p orbital along the axis of Vzz holds 0.84 electrons, and the two across it 0.84 each on average. These counts move charge from anions to cations, so they compare only between sites with like neighbours, and to about 0.03 electron. In our tests an imbalance of under 0.2 electron followed the gradient poorly.", "At Hf1, Hf2, Hf3, Rh1, Rh2 and Rh3, a coarser mesh of k-points may change the gradient by up to a quarter, or by 0.04 × 10²¹ V/m² where it is small."]}, "run_times": {"this_property": ["r²SCAN single point with electric field gradients (12 atoms, 1,125 k-points): 12 s on 16 vCPUs (AMD EPYC).", "r²SCAN single point with electric field gradients (12 atoms, 605 k-points): 53 s on 4 vCPUs (Intel Xeon).", "r²SCAN single point (12 atoms, 605 k-points): 61 s on 4 vCPUs (Intel Xeon).", "Together these used 11 vCPU-minutes."]}}